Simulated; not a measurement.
{"formula": "Rh4Sn3Sb", "space_group": "Pm", "property": "orbital make-up of the electronic states", "method": {"name": "r²SCAN, with Löwdin's projections of the states", "program": "our DFT code", "known_error": "In our tests on 61 crystals, our DFT code and VASP agreed within 0.05 eV on a centre and 1 point on a share nine times in ten, but another choice of orbitals often changes a share by 10 to 60% of itself, and typically moves a centre by 0.1 eV, or by 0.3 for an early metal's d and 0.7 for a metal's p."}, "notes": ["Our DFT code projects the states on free atoms' orbitals, made orthogonal by Löwdin's method, and our own script averages over energy, so counts and shares are approximate.", "A shell's centre is the mean energy of the middle 80% of its filled states, over all its element's atoms, and its marks are the means around their 10% and 90% points. Its count includes its share of the bonds, so a formally empty shell has one too.", "Energies are from the Fermi level, and states are counted down to −12 eV, or −17 for Sn 5s, Sn 5p, Sb 5s and Sb 5p. A shell may have gaps between its marks, so its centre is a mean and needn't be a level. Weight in a distant band can pull a mark far out, and the centre too.", "Densities of states are of both spins, and are converged to about 5%, except beside narrow peaks and in dips. Those at the Fermi level are averaged over about 0.1 eV, so beside a steep edge they take in its tail.", "The rest of the states lies in shells that aren't named, such as most elements' outer s, or in no orbital, as between the atoms. Most metals' empty p shells aren't projected on, so their neighbours' counts and shares take in part of that weight.", "These states are calculated without spin–orbit coupling, which would split Sb 5p and Sn 5p."], "values": {"filled_shells": {"Rh 4d": {"electrons_per_atom": 8.5, "centre_eV": -2.44, "lower_mark_eV": -4.5, "upper_mark_eV": -1.0}, "Sn 5s": {"electrons_per_atom": 1.4, "centre_eV": -7.61, "lower_mark_eV": -9.3, "upper_mark_eV": -3.3}, "Sn 5p": {"electrons_per_atom": 2.5, "centre_eV": -3.28, "lower_mark_eV": -6.5, "upper_mark_eV": -0.8}, "Sb 5s": {"electrons_per_atom": 1.5, "centre_eV": -10.04, "lower_mark_eV": -11.2, "upper_mark_eV": -5.1}, "Sb 5p": {"electrons_per_atom": 3.1, "centre_eV": -3.94, "lower_mark_eV": -6.2, "upper_mark_eV": -1.1}}, "states_at_the_fermi_level_per_eV_per_atom": 0.46, "mean_states_per_eV_per_atom_in_ranges_from_the_fermi_level": {"−1.5 to 0 eV": 0.84, "−0.3 to 0 eV": 0.47, "0 to 0.3 eV": 0.35, "0 to 1.5 eV": 0.34}, "shares_at_the_fermi_level_percent": {"Rh 4d": 48, "Sn 5p": 30, "Sb 5p": 11, "Sn 5s": 4, "Sb 5s": 1, "the rest": 5}, "states_at_the_fermi_level_per_eV_per_atom_of_its_element": {"Rh 4d": 0.44, "Sn 5s": 0.052, "Sn 5p": 0.37, "Sb 5s": 0.044, "Sb 5p": 0.4}}, "structure": {"cell": {"a": 5.826, "b": 3.887, "c": 6.583, "beta": 90.09}, "sites": [["Rh", "1a", 0, 0, 0], ["Rh", "1a", 0.4947, 0, 0.9236], ["Rh", "1b", 0.0132, 0.5, 0.4304], ["Rh", "1b", 0.5081, 0.5, 0.5083], ["Sn", "1a", 0.3022, 0, 0.3011], ["Sn", "1a", 0.7967, 0, 0.6252], ["Sn", "1b", 0.7075, 0.5, 0.1318], ["Sb", "1b", 0.2068, 0.5, 0.8011]], "relaxed_in": "r²SCAN", "starting_structure": "a calculated one from the Open Quantum Materials Database"}, "ground_state": {"method": "r²SCAN", "program": "our DFT code", "energy_above_hull_meV_per_atom": 1, "magnetic_order": "none"}, "notes_on_the_results": {"notes": ["Within 1.5 eV of the Fermi level the density of states, per eV and atom and averaged over about 0.1 eV, is highest (1.76) at the lower end of that range. Within 1.5 eV of the Fermi level it is lowest (0.18) at +0.55 eV."]}, "run_times": {"this_property": ["Our DFT code, r²SCAN single point with density of states (8 atoms, 324 k-points, 1,870-point k-mesh for the density of states): 50 s on 16 vCPUs (AMD EPYC)."]}}